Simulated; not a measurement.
{"formula": "C14H12MnN2O4S", "space_group": "P-1", "property": "band gap", "method": {"name": "HSE06, without phonons or spin–orbit coupling", "program": "dft", "known_error": "In our tests on eight chalcogenides of divalent manganese, HSE06 missed the measured gap by 0.3 eV on average, and was about 1 eV too narrow in the one oxide."}, "notes": ["Excitations within a partly filled d shell can absorb light far below this gap.", "Coordinates of k are in the reciprocal axes of the conventional cell.", "The remaining notes are on the crystal's structure and ground state.", "r²SCAN+rVV10 can choose the wrong magnetic order, or give one to a crystal that really has none."], "structure": {"cell": {"a": 7.804, "b": 8.997, "c": 10.309, "alpha": 73.81, "beta": 73.18, "gamma": 80.04}, "sites": [["N", "2i", 0.1256, 0.347, 0.1791], ["N", "2i", 0.2416, 0.6242, 0.1007], ["H", "2i", 0.0216, 0.1674, 0.3398], ["H", "2i", 0.0309, -0.005, 0.1842], ["H", "2i", 0.1272, 0.1055, 0.9234], ["H", "2i", 0.2314, 0.3658, 0.8339], ["H", "2i", 0.2543, 0.0018, 0.6981], ["H", "2i", 0.2911, 0.8092, 0.1589], ["H", "2i", 0.3643, 0.0474, 0.5158], ["H", "2i", 0.3492, 0.7812, 0.5865], ["H", "2i", 0.395, 0.5436, 0.7847], ["H", "2i", 0.4794, 0.9279, 0.9214], ["H", "2i", 0.4632, 0.2117, 0.2674], ["H", "2i", 0.4768, 0.3652, 0.4529], ["Mn", "2i", 0.0919, 0.5102, 0.3213], ["C", "2i", 0.0714, 0.1118, 0.1399], ["C", "2i", 0.0686, 0.2058, 0.2271], ["C", "2i", 0.128, 0.1715, -0.0035], ["C", "2i", 0.1666, 0.2283, 0.5825], ["C", "2i", 0.187, 0.3185, 0.9455], ["C", "2i", 0.1891, 0.4014, 0.0407], ["C", "2i", 0.2676, 0.5507, -0.0015], ["C", "2i", 0.2806, 0.6201, 0.4965], ["C", "2i", 0.3094, 0.0937, 0.6084], ["C", "2i", 0.3151, 0.7566, 0.0718], ["C", "2i", 0.3716, 0.6076, 0.8639], ["C", "2i", 0.4163, 0.7148, 0.5086], ["C", "2i", 0.4196, 0.8213, 0.9403], ["C", "2i", 0.4496, 0.7444, 0.835], ["O", "2i", 0.0517, 0.2606, 0.6875], ["O", "2i", 0.1763, 0.5593, 0.6102], ["O", "2i", 0.178, 0.2991, 0.4567], ["O", "2i", 0.2847, 0.6077, 0.3772], ["S", "2i", 0.4865, 0.1571, 0.6566]], "relaxed_in": "r²SCAN+rVV10", "starting_structure": "a measured one from the Crystallography Open Database"}, "values": {"band_gap_eV": 3.03, "gap_type": "direct", "valence_top_at": "zone-boundary point k = (0, 0, 0.5)", "conduction_bottom_at": "zone-boundary point k = (0, 0, 0.5)", "least_direct_gap_eV": 3.03}, "ground_state": {"method": "r²SCAN+rVV10", "program": "dft", "energy_above_hull_meV_per_atom": 197, "band_gap_eV": 1.55, "magnetic_order": "antiferromagnetic"}, "notes_on_the_results": {"notes": ["The remaining notes are on the crystal's structure and ground state.", "Its volume ends 5% smaller than in the measured structure from which it began. The calculation leaves out thermal and zero-point expansion."]}, "run_times": {"this_property": ["HSE06 single point with band energies (68 atoms, 12 k-points, bands at 6 k-points, spin-polarised): 2.2 min on 32 vCPUs (AMD EPYC)."]}}